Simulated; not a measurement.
{"formula": "CoSnBr6", "space_group": "C2/c", "property": "Bader charges", "method": {"name": "r²SCAN+U+rVV10 (U = 2.3 eV on Co), with Bader's analysis of the density", "program": "our DFT code", "known_error": "In our tests on over 100 crystals, our DFT code's and VASP's mean charges of an element differed by 0.01 e in the median, and by about 0.3 e at most, in perchlorates, where our DFT code's match a calculation with all the electrons."}, "notes": ["A Bader charge is not an oxidation state: in a salt it's usually smaller, and in an alloy it also counts how the atoms share the space.", "Our own script averages the atoms' charges, and gives any maximum of the density on a bond between two like atoms of a non-metal or metalloid to those atoms.", "The values leave out spin–orbit coupling.", "The remaining notes are on the crystal's structure and ground state.", "The crystal's structure is within 0.1 Å of space group P-31c.", "In our tests on five chlorides and bromides, the gap in r²SCAN with a U was up to 1.5 eV too narrow.", "r²SCAN+U+rVV10 can choose the wrong magnetic order, or give one to a crystal that really has none.", "With a U, an order of the d orbitals can distort a crystal far more than it really does."], "structure": {"cell": {"a": 6.527, "b": 11.377, "c": 12.416, "beta": 90.37}, "sites": [["Co", "4e", 0, 0.0005, 0.25], ["Sn", "4e", 0, 0.3334, 0.25], ["Br", "8f", 0.149, 0.1656, 0.3723], ["Br", "8f", 0.1721, 0.1582, 0.8709], ["Br", "8f", 0.177, 0.4934, 0.3713]], "relaxed_in": "r²SCAN+U+rVV10 (U = 2.3 eV on Co)", "starting_structure": "a calculated one, made by putting other elements into a structure from the Materials Project or the Crystallography Open Database and relaxing it with the learned potential PET-OMat"}, "values": {"mean_charges_e": {"Co": 1.14, "Sn": 1.78, "Br": -0.49}, "mean_basin_volumes_Å3": {"Co": 11.5, "Sn": 14.6, "Br": 34.0}}, "ground_state": {"method": "r²SCAN+U+rVV10", "program": "our DFT code", "energy_above_hull_meV_per_atom": 0, "magnetic_order": "antiferromagnetic"}, "notes_on_the_results": {"notes": ["The remaining notes are on the crystal's structure and ground state.", "The crystal's relaxation began in space group P-31c with 16 atoms in the primitive cell, and didn't keep that symmetry."]}, "run_times": {"this_property": ["Our DFT code, r²SCAN+U+rVV10 single point with Bader charges (16 atoms, 108 k-points, spin-polarised): 82 s on 16 vCPUs (Intel Xeon)."]}}